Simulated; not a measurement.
{"title": "First ligand exchange, on hydroxylated bixbyite Y₂O₃(111), with 3.1 bridging OH per nm²: WF₆ binds at O–H and loses F as HF", "sort": "first ligand exchange", "process": "Steps of this sort occur in a precursor's half-cycle of atomic layer deposition. These molecules and this surface are one of many combinations that were calculated for comparison, and need not be a working process.", "equation": "O–H* + WF₆ → O–WF₅* + HF", "notation": "A star marks what is bound to the surface.", "surface": "hydroxylated bixbyite Y₂O₃(111), with 3.1 bridging OH per nm²", "molecules": ["WF₆, tungsten hexafluoride", "HF, hydrogen fluoride"], "series": [{"series": "on several surfaces: WF₆ binds at X–H and loses F as HF", "what_changes": "the surface", "here": "hydroxylated bixbyite Y₂O₃(111), with 3.1 bridging OH per nm²"}], "method": {"slab": "The slab was cut from the bulk crystal, with 3 trilayers, of which the lowest is held. Water was split on it, at places that were sought with the learned potential PET-MAD and ranked in r²SCAN+rVV10. Its back has the same ending, which is held too. The cell has r²SCAN+rVV10's own lattice constants. For this record DFT relaxed all but the 49 held atoms of the slab's 138 (Y₄₈H₁₂O₇₈), in a periodic cell of 14.97 by 14.97 Å at 120° (1.94 nm²) that is 27.5 Å high.", "dft": "Plane-wave PAW DFT in our DFT code, with a cutoff of 570 eV (around which the plane waves fade out), the Γ point alone, Gaussian smearing of 0.01 eV and a dipole correction. Each gas is one molecule in a box, at the same cutoff. Structures were converged on r²SCAN+rVV10's own forces, to 0.03 eV/Å unless a doubt says otherwise, by our optimiser, in which a learned potential only chooses the next point. Each energy is then a single point with a search for lower electronic states, magnetic ones included. The values in HSE06-D3(BJ), rev-vdW-DF2, RPBE and ωB97M-V are such single points on r²SCAN+rVV10's structures, and not those methods' own minima or saddles. RPBE has no dispersion term, so can put a state that dispersion binds, as it does a large adsorbed molecule, far too high. The values on a finer k-mesh are single points on the same structures. VASP 6.6.1 repeated r²SCAN+rVV10's single points, with its own PAW datasets and a cutoff of 600 eV.", "search": "Paths were searched with the potential PET-MAD (PET-MAD-S 1.6, learned from r²SCAN without spin), with D3(BJ) added. From 16 choices of reacting atoms it relaxed 220 poses with the bonds half made, tried to climb from 32 of them to saddles, and drove the bonds from 20 other starts, and found 11 paths, repeats included. The choices were of these sorts: at an OH bonded to three Y, with that group's own hydrogen; at an OH bonded to three Y, with the proton of a neighbour, an OH bonded to three Y; at an O atom bonded to four Y, with the proton of a neighbour, an OH bonded to three Y; at an OH bonded to three Y, with that group's own hydrogen, from a start that also touches an O atom bonded to four Y; at an OH bonded to three Y, with that group's own hydrogen, from a start that also touches an OH bonded to three Y; at an OH bonded to three Y, with that group's own hydrogen, from a start that also touches an O atom bonded to three Y. A second learned potential made 182 further searches for saddles and relaxed 200 poses of the adsorbed gas. The path that is given began as the second potential's proposal. 8 of the lowest paths were then tried in DFT. The record gives one that runs downhill from the gas if there is one, and otherwise the lowest, preferring those without side reactions. Each saddle has a negative curvature in DFT, and was followed down on both sides. A lower path, or another reaction altogether, may exist. Any barrier between the gas and the path's start wasn't searched for in DFT.", "zero_point_terms": "They are harmonic, from the vibrations of 15 atoms at and around the reacting bonds, with all the others held. Each is for r²SCAN+rVV10's own states, and needn't suit a method whose value is between others.", "warnings": "The optimiser's points go through the program's interface for dynamics, which can warn of a trajectory's energy whenever the search jumps to an unrelated structure. A real change of electronic state at a given structure shows against its single point, and is then listed as a doubt."}, "known_errors": ["This sort of step missed our check against measurements. Against 4 measured apparent activation energies, of silanes with silica's OH and of water with Al–CH₃, with zero-point terms added, r²SCAN+rVV10 was off by 0.27 eV on average (31% of their mean size), and too low in 2. On the same structures the error was 0.26 eV (30%) in HSE06-D3(BJ), 0.28 eV (33%) in rev-vdW-DF2, 0.48 eV (56%) in RPBE. Of 5 differences over 0.3 eV between those cases, r²SCAN+rVV10 had the right sign in 3, and was off by 0.45 eV (55%) on average. One reference was measured in supercritical CO₂, and one is our slope through two measured rates. No barrier of a metal precursor, or on a nitride, was checked. As a rough test of energies, one molecule's ligand exchanges in r²SCAN+rVV10 released this share of a whole cycle's measured heat, which includes the film's condensation: 72% for Al₂O₃.", "In 97 random steps of this kind, searched with one potential, a second search with twice the tries found a path more than 0.1 eV lower, or one with no barrier, in 16, where barriers averaged 0.9 eV. Three slower ones hadn't ended, and neither search can find a mechanism that wasn't among its routes.", "On our structures, mostly of non-metals, VASP's single points repeated 133 of r²SCAN+rVV10's barriers to 0.008 eV on average (1% of their mean size), and 159 reaction energies to 0.012 eV (1%). A finer k-mesh moved such values by under 0.01 eV on average (under 1%), and by 0.17 eV at most.", "Energies are electronic ones, extrapolated to no smearing, with no zero-point, thermal or entropy terms and no spin–orbit coupling. They hold for this slab and coverage, and the slab's size wasn't varied for this case."], "doubts": ["Some of these results are doubtful; see the notes after them."], "reacting_bonds": {"site_and_mechanism": "at an OH bonded to three Y, with that group's own hydrogen, from a start that also touches an O atom bonded to four Y", "bonds_to_form": ["H137–F140", "W139–O131"], "bonds_to_break": ["O131–H137"], "pairs_that_the_search_drew_together": ["W139–O99"], "bonds_free_to_break_or_stay": ["W139–F140"]}, "outcome": "Three saddles were found on the path.", "values": [{"quantity": "barrier", "definition": "The energy of saddle 1 less that of the adsorbed complex. It's the path's largest rise from a minimum to a later saddle. The path itself starts 0.76 eV above the latter, and no barrier between those two was calculated.", "eV": {"r²SCAN+rVV10": 1.58, "HSE06-D3(BJ)": 1.6, "rev-vdW-DF2": 1.51, "RPBE": 1.61, "ωB97M-V": 1.76, "r²SCAN+rVV10 on a finer k-mesh": 1.59, "r²SCAN+rVV10 in VASP": 1.59}, "agreement": "The slab's 4 methods with dispersion span 0.25 eV, or 16% of r²SCAN+rVV10's value.", "zero_point_term_to_add_eV": {"r²SCAN+rVV10": -0.07}}, {"quantity": "saddle's energy from the gas", "definition": "The energy of saddle 1 less that of the reactants apart. It's negative where the saddle lies below the gas's level.", "eV": {"r²SCAN+rVV10": -1.74, "HSE06-D3(BJ)": -1.73, "rev-vdW-DF2": -1.25, "RPBE": 0.17, "ωB97M-V": -1.57, "r²SCAN+rVV10 on a finer k-mesh": -1.74, "r²SCAN+rVV10 in VASP": -1.73}, "agreement": "The slab's 4 methods with dispersion agree on the sign, and span 0.49 eV, or 28% of r²SCAN+rVV10's value. RPBE, without dispersion, has the opposite sign to r²SCAN+rVV10.", "zero_point_term_to_add_eV": {"r²SCAN+rVV10": -0.01}}, {"quantity": "reverse barrier, with further reactions", "definition": "The energy of saddle 1 less that of the path's end. It's the largest such rise on the way back from the path's end. It isn't that of the equation as written, since other bonds have changed too (in the path's end, Y103–F142, Y110–F142 and Y115–F142 formed, and W139–F142 lengthened by over a fifth).", "eV": {"r²SCAN+rVV10": 1.57, "HSE06-D3(BJ)": 1.68, "rev-vdW-DF2": 1.54, "RPBE": 1.67, "ωB97M-V": 1.71, "r²SCAN+rVV10 on a finer k-mesh": 1.57, "r²SCAN+rVV10 in VASP": 1.56}, "agreement": "The slab's 4 methods with dispersion span 0.17 eV, or 11% of r²SCAN+rVV10's value.", "zero_point_term_to_add_eV": {"r²SCAN+rVV10": -0.04}}, {"quantity": "adsorption energy", "definition": "The energy of the adsorbed complex less that of the reactants apart. It's negative where the gas binds, before it reacts. Only places near the reacting sites were searched.", "eV": {"r²SCAN+rVV10": -3.33, "HSE06-D3(BJ)": -3.34, "rev-vdW-DF2": -2.76, "RPBE": -1.44, "ωB97M-V": -3.32, "r²SCAN+rVV10 on a finer k-mesh": -3.32, "r²SCAN+rVV10 in VASP": -3.31}, "agreement": "The slab's 4 methods with dispersion agree on the sign, and span 0.58 eV, or 17% of r²SCAN+rVV10's value. RPBE, without dispersion, has the same sign as r²SCAN+rVV10.", "zero_point_term_to_add_eV": {"r²SCAN+rVV10": 0.06}}, {"quantity": "reaction energy, with further reactions", "definition": "The energy of the products apart less that of the reactants apart. It's negative where the step releases energy. The surface after was relaxed from this path's end, and may not be in its lowest form. It isn't that of the equation as written, since other bonds have changed too (in the surface after the step, Y103–F142 and Y115–F142 formed, and W139–F142 lengthened by over a fifth).", "eV": {"r²SCAN+rVV10": -2.25, "HSE06-D3(BJ)": -2.46, "rev-vdW-DF2": -1.88, "RPBE": -1.01, "ωB97M-V": -2.36, "r²SCAN+rVV10 on a finer k-mesh": -2.25, "r²SCAN+rVV10 in VASP": -2.23}, "agreement": "The slab's 4 methods with dispersion agree on the sign, and span 0.58 eV, or 26% of r²SCAN+rVV10's value. RPBE, without dispersion, has the same sign as r²SCAN+rVV10.", "zero_point_term_to_add_eV": {"r²SCAN+rVV10": -0.05}}, {"quantity": "reaction energy before anything leaves, with further reactions", "definition": "The energy of the path's end less that of the reactants apart. It isn't that of the equation as written, since other bonds have changed too (in the path's end, Y103–F142, Y110–F142 and Y115–F142 formed, and W139–F142 lengthened by over a fifth).", "eV": {"r²SCAN+rVV10": -3.31, "HSE06-D3(BJ)": -3.41, "rev-vdW-DF2": -2.79, "RPBE": -1.49, "ωB97M-V": -3.28, "r²SCAN+rVV10 on a finer k-mesh": -3.31, "r²SCAN+rVV10 in VASP": -3.28}, "agreement": "The slab's 4 methods with dispersion agree on the sign, and span 0.62 eV, or 19% of r²SCAN+rVV10's value. RPBE, without dispersion, has the same sign as r²SCAN+rVV10.", "zero_point_term_to_add_eV": {"r²SCAN+rVV10": 0.03}}, {"quantity": "desorption energy of what leaves, with further reactions", "definition": "The energy of the products apart less that of the path's end. It includes the surface's relaxation afterwards, and no barrier to it was searched for. It isn't that of the equation as written, since other bonds have changed too (in the surface after the step, Y103–F142 and Y115–F142 formed, and W139–F142 lengthened by over a fifth; in the path's end, Y103–F142, Y110–F142 and Y115–F142 formed, and W139–F142 lengthened by over a fifth).", "eV": {"r²SCAN+rVV10": 1.06, "HSE06-D3(BJ)": 0.95, "rev-vdW-DF2": 0.91, "RPBE": 0.48, "ωB97M-V": 0.92, "r²SCAN+rVV10 on a finer k-mesh": 1.06, "r²SCAN+rVV10 in VASP": 1.05}, "agreement": "The slab's 4 methods with dispersion agree on the sign, and span 0.15 eV, or 14% of r²SCAN+rVV10's value. RPBE, without dispersion, has the same sign as r²SCAN+rVV10.", "zero_point_term_to_add_eV": {"r²SCAN+rVV10": -0.08}}], "rate_constants": {"about": "log₁₀ of rates in s⁻¹ over one saddle at one site, by harmonic transition-state theory. Each takes its method's energies, and r²SCAN+rVV10's quantum vibrations of the atoms that the zero-point terms cover, with those under 50 cm⁻¹ raised to that. The spread is that of the methods with dispersion. It isn't the whole error, since tunnelling, other paths, anharmonic motion and the other atoms' entropy are left out. None is given where a barrier is too low for the theory, or from a molecule that the method binds by under 3kT. They haven't been checked against measurements, and aren't rates of growth or etching.", "tables": [{"of": "From the adsorbed complex over saddle 1. The molecule can desorb instead, so this doesn't rank gases by how readily they react.", "rates": [{"celsius": 100, "log10_per_second": {"r²SCAN+rVV10": -7.8, "HSE06-D3(BJ)": -8.1, "rev-vdW-DF2": -6.8, "RPBE": -8.2, "ωB97M-V": -10.2}, "spread_in_decades": 3.4}, {"celsius": 200, "log10_per_second": {"r²SCAN+rVV10": -3.5, "HSE06-D3(BJ)": -3.7, "rev-vdW-DF2": -2.7, "RPBE": -3.8, "ωB97M-V": -5.4}, "spread_in_decades": 2.7}, {"celsius": 300, "log10_per_second": {"r²SCAN+rVV10": -0.7, "HSE06-D3(BJ)": -0.9, "rev-vdW-DF2": -0.1, "RPBE": -1.0, "ωB97M-V": -2.2}, "spread_in_decades": 2.1}, {"celsius": 400, "log10_per_second": {"r²SCAN+rVV10": 1.2, "HSE06-D3(BJ)": 1.1, "rev-vdW-DF2": 1.8, "RPBE": 1.0, "ωB97M-V": -0.1}, "spread_in_decades": 1.9}]}]}, "states": {"about": "All of these are r²SCAN+rVV10's, unless a key names another method. An atom's number is its place in the cell, and a bonded neighbour is any atom within about 1.3 times the sum of the covalent radii, which at a saddle can be a mere contact. Energies count from the surface before the step, with any arriving gas far away. An imaginary wavenumber is from DFT's curvature along a direction that the optimiser's model gave, so its size is a lower limit. Stiff vibrations are the harmonic ones above 1300 cm⁻¹, of the atoms around the reacting bonds alone. A slab's gap and edges are those of the whole thin slab at its k-points, surface states and underside included, so they aren't the material's own. Where a molecule has no bound empty level, its LUMO is a state of its box. The dipole is the whole cell's, and is positive where its positive end is on top.", "in_order": [{"state": "the surface before the step", "is": "a minimum", "lengths_Å": {"O131–H137": 0.96}, "stiff_vibrations_per_cm": [3835], "bonded_neighbours_Å": {"O99": "Y103 2.23, Y102 2.28, Y110 2.33, Y75 2.34", "O131": "H137 0.96, Y115 2.41, Y110 2.50, Y103 2.80", "H137": "O131 0.96"}, "bader_charges_e": {"O99": -1.47, "O131": -1.35, "H137": 0.54}, "gap_eV": {"r²SCAN+rVV10": 3.87, "HSE06-D3(BJ)": 4.67}, "band_edges_from_the_vacuum_eV": {"r²SCAN+rVV10": {"highest_filled": -5.13, "lowest_empty": -1.26}, "HSE06-D3(BJ)": {"highest_filled": -5.8, "lowest_empty": -1.14}}, "dipole_e_Å": 0.03}, {"state": "the arriving gas", "is": "a molecule of WF₆", "lengths_Å": {"W139–F140": 1.84}, "bonded_neighbours_Å": {"W139": "F145 1.84, F144 1.84, F143 1.84, F140 1.84, F141 1.84, F142 1.84", "F140": "W139 1.84"}, "bader_charges_e": {"W139": 3.51, "F140": -0.58}, "homo_lumo_gap_eV": {"r²SCAN+rVV10": 5.94, "HSE06-D3(BJ)": 7.39}}, {"state": "the adsorbed complex", "is": "a minimum off the path, the lowest that was found with the gas whole, which may lie at another site", "energy_eV": -3.33, "lengths_Å": {"W139–F140": 1.89, "W139–O123": 1.83, "F143–Y102": 2.34}, "stiff_vibrations_per_cm": [3820], "bonded_neighbours_Å": {"Y102": "O101 2.13, O95 2.25, O99 2.27, O79 2.30, O123 2.59, O132 2.74, F143 2.34", "O123": "W139 1.83, Y107 2.36, Y110 2.58, Y102 2.59", "W139": "O123 1.83, F144 1.86, F141 1.87, F140 1.89, F145 1.92, F142 1.99, F143 2.04", "F140": "W139 1.89", "F143": "W139 2.04, Y102 2.34"}, "bader_charges_e": {"Y102": 2.23, "O123": -1.19, "W139": 3.4, "F140": -0.65, "F143": -0.74, "sum over the atoms from the gas": -0.6}, "gap_eV": {"r²SCAN+rVV10": 2.41, "HSE06-D3(BJ)": 3.43}, "dipole_e_Å": -0.99, "other_bonds_since_the_reactants": "Y102–F143, Y110–F142 and O123–W139 formed"}, {"state": "the path's start", "is": "a minimum", "energy_eV": -2.57, "lengths_Å": {"H137–F140": 1.97, "W139–O131": 2.29, "O131–H137": 0.97, "W139–O99": 1.87, "W139–F140": 1.91}, "other_bonds_since_the_reactants": "Y102–F141, Y103–F142, Y103–F143 and Y110–F145 formed, and Y75–O99, O99–Y102 and Y103–O131 parted"}, {"state": "saddle 1", "is": "a saddle", "energy_eV": -1.74, "lengths_Å": {"H137–F140": 1.07, "W139–O131": 1.99, "O131–H137": 1.29, "W139–O99": 1.86, "W139–F140": 2.42}, "angles_deg": {"O131–H137–F140": 146, "W139–F140–H137": 68, "H137–O131–W139": 84, "F140–W139–O131": 61}, "imaginary_wavenumber_per_cm": 332, "stiff_vibrations_per_cm": [1833], "bonded_neighbours_Å": {"O99": "W139 1.86, Y103 2.42, Y110 2.46, Y102 2.66", "O131": "W139 1.99, Y110 2.38, Y115 2.58", "H137": "F140 1.07", "W139": "F144 1.85, F145 1.88, F142 1.94, F141 2.06, F143 2.09, F140 2.42, O99 1.86, O131 1.99", "F140": "H137 1.07, W139 2.42"}, "bader_charges_e": {"O99": -1.21, "O131": -1.25, "H137": 0.68, "W139": 3.31, "F140": -0.73}, "gap_eV": {"r²SCAN+rVV10": 2.46, "HSE06-D3(BJ)": 3.5}, "dipole_e_Å": -1.25, "other_bonds_since_the_reactants": "Y102–F141, Y103–F142, Y103–F143 and Y110–F145 formed, and Y75–O99 and Y103–O131 parted"}, {"state": "intermediate 1", "is": "a minimum", "energy_eV": -3.21, "lengths_Å": {"H137–F140": 1.33, "W139–O131": 1.9, "O131–H137": 1.06, "W139–O99": 1.86, "W139–F140": 3.75}, "other_bonds_since_the_reactants": "Y102–F141, Y103–F142, Y103–F143 and Y115–F140 formed, and Y75–O99, Y103–O131 and Y115–O131 parted"}, {"state": "saddle 2", "is": "a saddle", "energy_eV": -2.98, "lengths_Å": {"H137–F140": 0.95, "W139–O131": 1.77, "O131–H137": 1.97, "W139–O99": 1.93, "W139–F140": 3.79}, "angles_deg": {"O131–H137–F140": 137, "W139–F140–H137": 5, "H137–O131–W139": 99, "F140–W139–O131": 42}, "imaginary_wavenumber_per_cm": 388, "stiff_vibrations_per_cm": [3516], "bonded_neighbours_Å": {"O99": "W139 1.93, Y103 2.40, Y110 2.50, Y102 2.55", "O131": "W139 1.77, Y110 2.32", "H137": "F140 0.95", "W139": "O131 1.77, O99 1.93, F144 1.87, F145 1.88, F141 2.02, F143 2.05, F142 2.16", "F140": "H137 0.95, Y115 2.41"}, "bader_charges_e": {"O99": -1.29, "O131": -1.04, "H137": 0.76, "W139": 3.27, "F140": -0.78}, "gap_eV": {"r²SCAN+rVV10": 3.03, "HSE06-D3(BJ)": 4.1}, "dipole_e_Å": -1.17, "other_bonds_since_the_reactants": "Y102–F141, Y103–F142, Y103–F143 and Y115–F140 formed, and Y75–O99, Y103–O131 and Y115–O131 parted"}, {"state": "intermediate 2", "is": "a minimum", "energy_eV": -3.09, "lengths_Å": {"H137–F140": 1.0, "W139–O131": 1.75, "O131–H137": 2.46, "W139–O99": 1.93, "W139–F140": 3.84}, "other_bonds_since_the_reactants": "Y102–F141, Y103–F142, Y103–F143 and Y115–F140 formed, and W139–F142 lengthened by over a fifth, and Y75–O99, Y103–O131 and Y115–O131 parted"}, {"state": "saddle 3", "is": "a saddle", "energy_eV": -3.05, "lengths_Å": {"H137–F140": 0.97, "W139–O131": 1.74, "O131–H137": 2.78, "W139–O99": 1.95, "W139–F140": 3.88}, "angles_deg": {"O131–H137–F140": 118, "W139–F140–H137": 21, "H137–O131–W139": 80, "F140–W139–O131": 59}, "imaginary_wavenumber_per_cm": 39, "stiff_vibrations_per_cm": [3229], "bonded_neighbours_Å": {"O99": "W139 1.95, Y103 2.38, Y110 2.48, Y102 2.56", "O131": "W139 1.74, Y110 2.34", "H137": "F140 0.97", "W139": "O131 1.74, O99 1.95, F145 1.88, F144 1.88, F141 2.01, F143 2.02, F142 2.23", "F140": "H137 0.97, Y115 2.46"}, "bader_charges_e": {"O99": -1.3, "O131": -0.98, "H137": 0.76, "W139": 3.26, "F140": -0.78}, "gap_eV": {"r²SCAN+rVV10": 3.13, "HSE06-D3(BJ)": 4.22}, "dipole_e_Å": -1.22, "other_bonds_since_the_reactants": "Y102–F141, Y103–F142, Y103–F143, Y115–F140 and Y115–F142 formed, and W139–F142 lengthened by over a fifth, and Y75–O99, Y103–O131 and Y115–O131 parted"}, {"state": "the path's end", "is": "a minimum", "energy_eV": -3.31, "lengths_Å": {"H137–F140": 1.01, "W139–O131": 1.73, "O131–H137": 3.09, "W139–O99": 1.87, "W139–F140": 3.86}, "stiff_vibrations_per_cm": [2473], "bonded_neighbours_Å": {"O99": "W139 1.87, Y102 2.37, Y103 2.40", "O131": "W139 1.73, Y110 2.41", "H137": "F140 1.01", "W139": "O131 1.73, O99 1.87, F145 1.86, F141 2.01, F144 2.02, F143 2.02, F142 2.22", "F140": "H137 1.01, Y115 2.40"}, "bader_charges_e": {"O99": -1.23, "O131": -0.95, "H137": 0.75, "W139": 3.23, "F140": -0.8}, "gap_eV": {"r²SCAN+rVV10": 3.17, "HSE06-D3(BJ)": 4.26}, "dipole_e_Å": -1.16, "other_bonds_since_the_reactants": "Y102–F141, Y103–F142, Y103–F143, Y110–F142, Y115–F140 and Y115–F142 formed, and W139–F142 lengthened by over a fifth, and Y75–O99, O99–Y110, Y103–O131 and Y115–O131 parted"}, {"state": "the surface after the step", "is": "a minimum", "lengths_Å": {"W139–O131": 1.73, "W139–O99": 1.97}, "bonded_neighbours_Å": {"O99": "W139 1.97, Y103 2.36, Y110 2.46, Y102 2.58", "O131": "W139 1.73, Y110 2.36", "W139": "O131 1.73, O99 1.97, F144 1.87, F145 1.88, F143 2.03, F141 2.03, F142 2.23"}, "bader_charges_e": {"O99": -1.31, "O131": -0.97, "W139": 3.26}, "gap_eV": {"r²SCAN+rVV10": 3.18, "HSE06-D3(BJ)": 4.28}, "band_edges_from_the_vacuum_eV": {"r²SCAN+rVV10": {"highest_filled": -6.2, "lowest_empty": -3.02}, "HSE06-D3(BJ)": {"highest_filled": -6.92, "lowest_empty": -2.64}}, "dipole_e_Å": -1.19, "other_bonds_since_the_reactants": "Y102–F141, Y103–F142, Y103–F143 and Y115–F142 formed, and W139–F142 lengthened by over a fifth, and Y75–O99, Y103–O131 and Y115–O131 parted"}, {"state": "the leaving gas", "is": "a molecule of HF", "lengths_Å": {"H137–F140": 0.92}, "stiff_vibrations_per_cm": [4092], "bonded_neighbours_Å": {"H137": "F140 0.92", "F140": "H137 0.92"}, "bader_charges_e": {"H137": 0.72, "F140": -0.72}, "homo_lumo_gap_eV": {"r²SCAN+rVV10": 9.74, "HSE06-D3(BJ)": 10.74}}]}, "structures": {"about": "Positions in Å of the reacting groups and the atoms that hold them, with the vacuum along +z. The slab is periodic in its plane, so two bonded atoms may be printed a cell apart. The minima and saddles are r²SCAN+rVV10's.", "the path's start": "O99 0.46 10.82 14.80; Y102 -2.15 9.98 14.34; Y103 2.26 9.34 14.23; Y110 0.01 13.14 14.48; Y115 3.81 13.11 14.58; O131 1.85 12.46 16.02; H137 1.91 12.88 16.89; W139 0.59 10.66 16.66; F140 1.32 11.52 18.20; F141 -1.31 10.06 16.50; F142 2.41 10.05 16.49; F143 0.60 8.66 15.76; F144 0.38 9.40 18.03; F145 -0.49 12.23 16.82", "saddle 1": "O99 0.40 10.76 14.68; Y102 -2.13 9.98 14.36; Y103 2.30 9.34 14.20; Y110 -0.01 13.18 14.44; Y115 3.78 13.10 14.60; O131 1.68 12.45 15.96; H137 1.92 12.58 17.22; W139 0.72 10.81 16.51; F140 1.86 12.12 18.19; F141 -1.18 10.01 16.44; F142 2.59 10.28 16.42; F143 0.87 8.79 15.97; F144 0.59 9.94 18.15; F145 -0.47 12.18 17.01", "saddle 2": "O99 0.25 10.67 14.72; Y102 -2.16 9.94 14.31; Y103 2.27 9.47 14.26; Y110 -0.11 13.13 14.47; Y115 3.92 13.14 14.56; O131 0.59 12.43 16.57; H137 2.53 12.52 16.89; W139 0.36 10.68 16.65; F140 3.22 13.18 16.87; F141 -1.22 9.46 16.33; F142 2.43 10.92 16.06; F143 1.15 8.84 16.21; F144 1.37 10.29 18.18; F145 -0.96 11.08 17.92", "saddle 3": "O99 0.27 10.68 14.79; Y102 -2.14 9.96 14.32; Y103 2.27 9.51 14.25; Y110 -0.11 13.11 14.47; Y115 3.91 13.12 14.60; O131 0.30 12.46 16.67; H137 3.05 12.17 16.93; W139 0.43 10.73 16.74; F140 3.58 12.97 17.03; F141 -1.21 9.62 16.38; F142 2.43 11.23 15.89; F143 1.31 8.95 16.33; F144 1.76 10.66 18.07; F145 -0.62 10.67 18.29", "the path's end": "O99 0.10 10.21 14.90; Y102 -2.19 9.93 14.37; Y103 2.30 9.50 14.24; Y110 -0.03 13.12 14.48; Y115 3.87 13.11 14.64; O131 -0.19 12.30 16.74; H137 2.84 12.21 17.35; W139 0.38 10.67 16.69; F140 3.55 12.84 17.01; F141 -1.53 10.01 16.64; F142 1.88 11.67 15.41; F143 1.80 9.25 16.47; F144 1.91 11.33 17.82; F145 0.06 9.82 18.32"}, "notes_on_the_results": {"doubts": ["The path's start lies 0.76 eV above the adsorbed complex. No path up to it was converged, so a higher saddle may lie there. Or a much easier way may start from that complex.", "By intermediate 2, Y103–F142 formed, and W139–F142 lengthened by over a fifth too. The equation doesn't show that, and the energies include it.", "By the path's end, Y110–F142 and Y115–F142 formed too. The equation doesn't show that, and the energies include it."]}, "run_times": ["search for the step's paths with the learned potential PET-MAD and D3(BJ) (145 atoms): 10,346 s on 16 vCPUs (AMD EPYC).", "first guesses at the step's saddles with the learned potential PET-MAD and D3(BJ) (145 atoms): 768 s on 16 vCPUs (AMD EPYC).", "searches for saddles and their ends with a learned potential, and not DFT, 3 runs (145 atoms): 67 to 830 s each on one shared H100.", "relaxations with a learned potential, and not DFT, 2 runs (143 to 145 atoms): 32 to 50 s each on one shared H100.", "checks of the proposed structures with the learned potential PET-MAD and D3(BJ), 2 runs (145 atoms): 52 to 497 s each on 8 vCPUs (Intel Xeon).", "r²SCAN+rVV10 relaxation in our DFT code, with the learned potential PET-MAD choosing the steps, 6 runs (138 to 145 atoms): 79 to 156 s each on 16 vCPUs (AMD EPYC, Intel Xeon).", "r²SCAN+rVV10 single point in our DFT code, with a search for lower electronic states, 14 runs (138 to 145 atoms): 132 to 510 s each on 16 vCPUs (AMD EPYC, AMD EPYC 9755, Intel Xeon, Intel Xeon 6975P-C).", "r²SCAN+rVV10 relaxation of a molecule in our DFT code, with the learned potential PET-MAD choosing the steps, 2 runs (2 to 7 atoms): 19 to 42 s each on 8 vCPUs (AMD EPYC, Intel Xeon).", "r²SCAN+rVV10 single point of a molecule in our DFT code, with a search for lower electronic states, 4 runs (2 to 7 atoms): 17 to 48 s each on 8 vCPUs (AMD EPYC, AMD EPYC 9755, Intel Xeon).", "r²SCAN+rVV10 search for saddles and their ends in our DFT code, with the learned potential PET-MAD choosing the steps (145 atoms): 7,045 s on 16 vCPUs (Intel Xeon).", "search for the lowest product with the learned potential PET-MAD and D3(BJ) (145 atoms): 589 s on 16 vCPUs (AMD EPYC).", "rev-vdW-DF2 single point of a molecule in our DFT code, with a search for lower electronic states, 2 runs (2 to 7 atoms): 10 to 14 s each on 8 vCPUs (AMD EPYC).", "RPBE single point of a molecule in our DFT code, with a search for lower electronic states, 2 runs (2 to 7 atoms): 7 to 11 s each on 8 vCPUs (AMD EPYC).", "HSE06-D3(BJ) single point of a molecule in our DFT code, with a search for lower electronic states (7 atoms): 12 s on one H200.", "ωB97M-V single point of a molecule in our DFT code, with a search for lower electronic states (7 atoms): 14 s on one H200.", "HSE06-D3(BJ) single point of a molecule in our DFT code, with a search for lower electronic states (2 atoms): 13 s on 8 vCPUs (AMD EPYC 9755).", "ωB97M-V single point of a molecule in our DFT code, with a search for lower electronic states (2 atoms): 35 s on 8 vCPUs (AMD EPYC).", "rev-vdW-DF2 single point in our DFT code, with a search for lower electronic states (138 atoms): 171 s on 16 vCPUs (Intel Xeon Platinum 8488C).", "RPBE single point in our DFT code, with a search for lower electronic states (138 atoms): 83 s on 16 vCPUs (AMD EPYC).", "HSE06-D3(BJ) single point in our DFT code, with a search for lower electronic states (138 atoms): 23 s on one H100.", "ωB97M-V single point in our DFT code, with a search for lower electronic states (138 atoms): 66 s on one H100.", "rev-vdW-DF2 single points on 6 structures in our DFT code, with a search for lower electronic states (145 atoms): 609 s on 16 vCPUs (AMD EPYC).", "RPBE single points on 6 structures in our DFT code, with a search for lower electronic states (145 atoms): 686 s on 16 vCPUs (AMD EPYC 9755).", "HSE06-D3(BJ) single points on 6 structures in our DFT code, with a search for lower electronic states (145 atoms): 144 s on one H100.", "ωB97M-V single points on 6 structures in our DFT code, with a search for lower electronic states (145 atoms): 413 s on one H100.", "r²SCAN+rVV10 single points on 6 structures in our DFT code, with a search for lower electronic states (145 atoms): 2,478 s on 16 vCPUs (AMD EPYC).", "r²SCAN+rVV10 force constants by finite differences in our DFT code, 7 runs (138 to 145 atoms): 1,127 to 3,255 s each on 16 vCPUs (AMD EPYC 9755, Intel Xeon, Intel Xeon 6975P-C).", "r²SCAN+rVV10 force constants by finite differences in our DFT code, 2 runs (2 to 7 atoms): 31 to 131 s each on 8 vCPUs (AMD EPYC)."]}